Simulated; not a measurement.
{"formula": "VCrC", "space_group": "P2_12_12", "property": "altermagnetism and spin splitting", "method": {"name": "r²SCAN", "program": "dft", "known_error": "Its classing of a given order agreed with a second analysis for all 137 antiferromagnets in our tests, so it is as sure as the calculated order and structure."}, "notes": ["The remaining notes are on the crystal's structure and ground state.", "r²SCAN puts the magnetic metals Cr, Fe and Co too low in energy beside many of their compounds, so one that has been made can seem unstable, most of all where that element is among its competing phases."], "caution": "Some of these results are doubtful; see the notes after them.", "structure": {"cell": {"a": 4.405, "b": 4.938, "c": 5.65}, "sites": [["V", "4c", 0.2324, 0.1768, 0.1405], ["Cr", "4c", 0.2437, 0.6739, 0.3669], ["C", "2a", 0, 0, 0.8712], ["C", "2b", 0, 0.5, 0.6179]], "relaxed_in": "r²SCAN", "starting_structure": "a calculated one from the Materials Project"}, "values": {"is_altermagnet": false, "largest_spin_moment_within_a_sphere_μB": 0.71, "best_other_order_less_best_altermagnet_meV_per_magnetic_atom": -1.9}, "ground_state": {"method": "r²SCAN", "program": "dft", "energy_above_hull_meV_per_atom": 128, "magnetic_order": "antiferromagnetic", "kind_of_order_is_decided_in_this_method": false}, "notes_on_the_results": {"notes": ["In the calculated order, spins are opposed in all of the Cr–Cr pairs at 2.75 Å and in half at 2.77 Å. The real crystal's pattern can be another.", "It isn't an altermagnet, since a translation takes one spin's atoms to the other's, which makes the two spins' bands the same at every k-point. Of the orders that were searched, the best altermagnet lies within 4 meV per Cr of it, which is too close to rank. That compares the best order of each sort on the structure and k-points of the search's rougher runs, and so leaves out what each gains by relaxing.", "The remaining notes are on the crystal's structure and ground state.", "The magnetic order is undecided, since the lowest states are too close to rank with confidence. DFT often gives a metal weak moments that the real one lacks, so this one's may not be real."]}}